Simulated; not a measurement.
{"formula": "Na2Pb3NpSe6", "space_group": "C2/m", "property": "electric field gradients and quadrupole couplings", "method": {"name": "r²SCAN+rVV10", "program": "dft", "known_error": "In our tests on 74 crystals, none a known magnet or with a U, 83 quadrupole couplings lay typically 10% from the measured ones, but small ones can be far off, and in four salts with nearly degenerate d orbitals Fe's Mössbauer splittings were mostly 1.6 to 3 times too large."}, "notes": ["The gradients are for atoms at rest. Vzz is the tensor's principal value of largest size. A coupling is the size of eQVzz/h, for the isotope's tabulated quadrupole moment Q (Stone, IAEA, INDC(NDS)-0833, 2021). A site's number counts its element's sites in the structure's order.", "Spin–orbit coupling is left out, which can move the gradients at and beside Pb and Np. In our tests it moved some heavy elements' by next to nothing, and Bi's in Bi₂Se₃ by over half.", "We haven't compared a gradient at Pb1 and Pb2 with measurement, so the known error doesn't cover it.", "The gradients are those of the magnetic state, whose order, uneven filling of the orbitals or slight distortion can give a site a gradient or an asymmetry that the structure's symmetry forbids. Where it makes a site's atoms differ, the largest is given. An NQR line leaves out the hyperfine field of that order, which would split it.", "The remaining notes are on the crystal's structure and ground state.", "A partly filled 5f shell has several states in r²SCAN, and a calculation can end in one that is up to 0.1 eV per atom above the lowest, with another gap and another ranking of the magnetic orders.", "The ground state's moments on neptunium are the spins alone, without the orbital moments that spin–orbit coupling brings. The real moments on neptunium, and their order, may be quite different, or they may vanish.", "r²SCAN puts the filled 5f levels of neptunium too high and the empty ones too low, so the real gap may be much wider than r²SCAN's.", "With spin–orbit coupling a gap in r²SCAN+rVV10 is usually too narrow, so it needn't be nearer the real one than the gap without.", "r²SCAN+rVV10 can choose the wrong magnetic order, or give one to a crystal that really has none."], "caution": "Some of these results are doubtful; see the notes after them.", "values": {"sites": {"Na": {"Vzz_1e21_V_per_m2": -0.191, "asymmetry": 0.56, "Vzz_axis": "at 14° to its shortest bond (to Se)", "isotope": "23Na", "quadrupole_coupling_size_MHz": 0.481, "highest_NQR_line_MHz": 0.253}, "Pb1": {"Vzz_1e21_V_per_m2": 19.0, "asymmetry": 0.09}, "Pb2": {"Vzz_1e21_V_per_m2": -5.92, "asymmetry": 0.51}, "Np": {"Vzz_1e21_V_per_m2": null}, "Se1": {"Vzz_1e21_V_per_m2": -3.14, "asymmetry": 0.87}, "Se2": {"Vzz_1e21_V_per_m2": -3.35, "asymmetry": 0.97}}}, "structure": {"cell": {"a": 7.362, "b": 12.673, "c": 7.426, "beta": 108.82}, "sites": [["Na", "4g", 0, 0.1669, 0], ["Pb", "2c", 0, 0, 0.5], ["Pb", "4h", 0, 0.334, 0.5], ["Np", "2b", 0, 0.5, 0], ["Se", "4i", 0.2657, 0, 0.2449], ["Se", "8j", 0.2353, 0.3431, 0.2305]], "relaxed_in": "r²SCAN+rVV10", "starting_structure": "a calculated one from the Alexandria database"}, "ground_state": {"method": "r²SCAN+rVV10", "program": "dft", "energy_above_hull_meV_per_atom": 0, "magnetic_order": "antiferromagnetic"}, "notes_on_the_results": {"notes": ["In 10²¹ V/m², Vzz comes out as +8.46 (asymmetry 0.76) at Np. That isn't given as a value, since the f shell may be partly filled, and this calculation can't be relied on for which of its orbitals are filled.", "Where the asymmetry is near 1, Vzz's sign and axis say little.", "The remaining notes are on the crystal's structure and ground state.", "The ground state's band edges weren't searched for again with spin–orbit coupling, so its gap with that may be too wide."]}, "run_times": {"this_property": ["r²SCAN+rVV10 single point with electric field gradients (24 atoms, 75 k-points, spin-polarised): 22 min on 16 vCPUs (Intel Xeon)."]}}